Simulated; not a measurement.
{"formula": "CdGeO3", "space_group": "C2/c", "property": "electric field gradients and quadrupole couplings", "method": {"name": "r²SCAN", "program": "dft", "known_error": "In our tests on 74 crystals, 83 quadrupole couplings of various elements lay typically 10% from the measured ones, and within 25% four times in five, though small ones can be far off."}, "notes": ["The gradients are for atoms at rest. Vzz is the tensor's principal value of largest size. A coupling is the size of eQVzz/h, for the isotope's tabulated quadrupole moment Q (Stone, IAEA, INDC(NDS)-0833, 2021). A site's number counts its element's sites in the structure's order.", "The remaining notes are on the crystal's structure and ground state.", "The gap of an oxide of Zn, Cd, In or tetravalent Sn in r²SCAN is often half the real one."], "caution": "Some of these results are doubtful; see the notes after them.", "structure": {"cell": {"a": 10.214, "b": 9.682, "c": 5.389, "beta": 102.13}, "sites": [["Cd", "4e", 0, 0.0959, 0.25], ["Cd", "4e", 0, 0.7114, 0.25], ["Ge", "8f", 0.2045, 0.4107, 0.2758], ["O", "8f", 0.1217, 0.0934, 0.653], ["O", "8f", 0.1244, 0.2672, 0.1303], ["O", "8f", 0.1472, 0.4468, 0.5637]], "relaxed_in": "r²SCAN", "starting_structure": "a measured one from the Crystallography Open Database"}, "values": {"sites": {"Cd1": {"Vzz_1e21_V_per_m2": 5.19, "asymmetry": 0.11}, "Cd2": {"Vzz_1e21_V_per_m2": -14.9, "asymmetry": 0.08}, "Ge": {"Vzz_1e21_V_per_m2": -10.2, "asymmetry": 0.45, "isotope": "73Ge", "quadrupole_coupling_size_MHz": 48.3, "highest_NQR_line_MHz": 7.92}, "O1": {"Vzz_1e21_V_per_m2": 9.23, "asymmetry": 0.2, "Vzz_axis": "towards a neighbouring Ge", "isotope": "17O", "quadrupole_coupling_size_MHz": 5.71, "highest_NQR_line_MHz": 1.7}, "O2": {"Vzz_1e21_V_per_m2": 10.3, "asymmetry": 0.67, "Vzz_axis": "towards a neighbouring Ge", "isotope": "17O", "quadrupole_coupling_size_MHz": 6.37, "highest_NQR_line_MHz": 1.78}, "O3": {"Vzz_1e21_V_per_m2": 10.4, "asymmetry": 0.96, "Vzz_axis": "at 24° to its shortest bond (to Ge)", "isotope": "17O", "quadrupole_coupling_size_MHz": 6.45, "highest_NQR_line_MHz": 1.72}}}, "ground_state": {"method": "r²SCAN", "program": "dft", "energy_above_hull_meV_per_atom": 5, "magnetic_order": "none"}, "notes_on_the_results": {"notes": ["By Löwdin's projections, O1's p orbital along the axis of Vzz holds 1.58 electrons, and the two across it 1.81 each on average; O2's p orbital along the axis of Vzz holds 1.57 electrons, and the two across it 1.81 each on average; O3's p orbital along the axis of Vzz holds 1.52 electrons, and the two across it 1.79 each on average. These counts move charge from anions to cations, so they compare only between sites with like neighbours, and to about 0.03 electron. In our tests such counts followed large changes of a gradient, but not always those of about 10%.", "Where the asymmetry is near 1, Vzz's sign and axis say little."]}, "run_times": {"this_property": ["r²SCAN single point with electric field gradients (20 atoms, 144 k-points): 8 s on 16 vCPUs (AMD EPYC).", "r²SCAN single point (20 atoms, 144 k-points): 12 s on 16 vCPUs (AMD EPYC).", "Together these used 5.3 vCPU-minutes."]}}